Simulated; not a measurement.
{"formula": "Rh2CoSb", "space_group": "I4/mmm", "property": "barrier to an atom's migration", "of": {"atom": "Rh", "mechanism": "vacancy", "path": "the easiest"}, "method": {"name": "r²SCAN in a supercell, on paths from nudged elastic bands in the learned potential PET-OMat", "program": "The DFT code, with UPET 0.3.1 and ASE 3.30 for the paths", "known_error": ""}, "notes": ["The barrier is the least energy, above the lowest form of one isolated vacancy, at which the hops that were found join into an endless path. The energy to make the vacancy, its binding to other defects, and zero-point motion are left out.", "The supercell has 64 atoms and repeats every 10.8 Å, with the crystal's lattice held. The vacancy is neutral, since the crystal is a metal.", "The potential's own figures and the size corrections come from structures that the learned potential PET-OMat relaxed and DFT didn't. The potential was trained on PBE.", "Only hops between Rh's own sites were tried, though in an alloy a path through another element's may be lower.", "Each energy has its own size correction, for the strain between the defect and its periodic copies, which the potential finds in a cell of 256 atoms.", "PET-OMat takes no spins as input, and learned mostly from parallel ones.", "The search follows a limited number of forms and hops, and can miss a lower path.", "Fixed settings of the search for hops, unless a run says otherwise: BFGS relaxes the defect's forms to 0.015 eV/Å or for 150 steps, whichever comes first. Each hop is first relaxed halfway along, in up to 5 of the roomiest ways past the atoms in between. Only hops that may bear on a barrier, and a few more, get a band, by one of those ways. Another way gets one only if its middle lies below that band's top, so a lower way can be missed. A band starts with 5 to 9 images between its ends, and has springs of 1 eV/Å² and the improved tangent. FIRE moves it to 0.3 eV/Å or for 25 steps, and then, with its top image climbing and looser limits for the others, to 0.04 eV/Å or for 80 steps. A band that passes a resting place is split there. A top image that hasn't settled is then moved on its own, by BFGS. A hop is given up if its ends relax to other places, if over 0.12 eV/Å is left on its top image, or if an atom jumps over 2.2 Å between images. In a larger cell BFGS relaxes each form and saddle to 0.01 eV/Å or for 110 steps, with a saddle kept from moving along its unstable mode, or along its band if none is found. It counts as lost there if its fastest atom's distance to one of its 4 nearest neighbours changes by over 0.3 Å. Any band still running 120 minutes into the search is stopped, and so is any relaxation at 180 minutes.", "Fixed settings of the denser bands in PET-OMat: up to 12 hops that still have no saddle, and may decide the easiest path or the barrier that was asked for, get such bands from two starts, and keep the lower. Those have 7 to 35 images between their ends, whatever number the run has set, and springs of 5 eV/Å². FIRE moves them whole for up to 250 steps, and only then do their top images climb, by BFGS. They are given up 220 minutes into the search, and in this potential the search's other two limits on time are 180 minutes longer than usual.", "Fixed settings of DFT's correction of a hop: it takes up to 10 quasi-Newton steps, which start from the potential's force constants and move no atom over 0.2 Å. They end once the next is predicted to change the energy by under 0.02 eV, or 0.06 after the last that is allowed, and that change is added. A saddle whose first forces reach 0.15 eV/Å (rms) is also tested by a step off it, if any step is left.", "The values leave out spin–orbit coupling.", "The remaining notes are on the crystal's structure and ground state.", "r²SCAN puts the magnetic metals Cr, Fe and Co too low in energy beside many of their compounds, so one that has been made can seem unstable, most of all where that element is among its competing phases.", "r²SCAN can give a metal moments that are too large, or that the real one lacks, and can choose the wrong order."], "caution": "Some of these results are doubtful; see the notes after them.", "values": {"barrier_eV": 2.02, "path_crosses_the_crystal": "in the ab plane", "hops_calculated_in_DFT": [{"between": "two Rh sites", "length_Å": 2.85, "direction": "along ⟨110⟩", "saddle_above_the_lowest_form_eV": 2.02}], "neighbours_of_the_moving_atom": {"at_the_limiting_saddle": "2 Co at 2.47 to 2.50 Å and 2 Sb at 2.52 Å", "nearest_other_atom_there": "Rh at 3.07 Å", "nearest_Co_there_had_they_not_moved": "2.24 to 2.34 Å", "nearest_Co_when_it_is_on_its_lattice_site": "4 at 2.70 Å"}, "size_correction_in_the_barrier_eV": 0.16, "by_the_learned_potential_alone": {"barrier_eV": 1.82, "energies_along_the_limiting_hop_without_size_correction_eV": [0.0, 0.27, 1.13, 1.66, 1.14, 0.29, 0.04], "limiting_hop_bows_by_Å": 0.0}}, "structure": {"cell": {"a": 4.026, "c": 7.189}, "sites": [["Rh", "4d", 0, 0.5, 0.25], ["Co", "2a", 0, 0, 0], ["Sb", "2b", 0, 0, 0.5]], "relaxed_in": "r²SCAN", "starting_structure": "a calculated one from the Materials Cloud three-dimensional crystals database, as copied in the data set Massive Atomic Diversity"}, "ground_state": {"method": "r²SCAN", "program": "dft", "energy_above_hull_meV_per_atom": 46, "magnetic_order": "ferromagnetic"}, "notes_on_the_results": {"notes": ["In PET-OMat the perfect supercell is slightly unstable: relaxed from small random shifts, its atoms end up to 0.22 Å from their sites, and its energy falls by 4.6 meV per atom, or 0.29 eV in all. The hops are those of the distorted supercell, with one of each kind standing for the rest, though sites that should be alike differ by 0.04 eV.", "The supercell's net moment is 35.2 μB with the vacancy at rest, and 36.3 at the saddle, where the moving Rh has 0.5. Each was started from one pattern of spins, and other states of the spins or orbitals, which weren't searched, could shift the barrier.", "On the potential's vacancy and saddle, r²SCAN found forces of 0.18 eV/Å (rms). Relaxing them in r²SCAN moved atoms by up to 0.09 Å. That took 1 step for the vacancy and 2 steps for the saddle.", "Of 4 candidate hops, the potential has a finished band for 2. With no correction for the cell's size, it has the limiting hop's top at 1.66 eV. The lowest hop that this calculation left to the potential is one of 3.59 Å along c, with its top at 2.71 eV. Those with no finished band include one of 4.59 Å along ⟨111⟩, whose roughly relaxed middle lies at 3.86 eV.", "No barrier is given for all three directions, since the lowest path that was found between Rh's own sites needs a hop of 3.59 Å, while Co's lie 2.70 Å from them, so that a cycle of jumps through those, which isn't tried, may be lower.", "In the supercell the potential has 1.66 eV for the saddle that limits its own easiest path, and on the same structures, with no atom moved, a second potential, MACE-MPA-0, has 1.63 eV."]}, "run_times": {"this_property": ["The learned potential PET-OMat, relaxations and nudged elastic bands for a vacancy's hops, then single points of the smaller cell in MACE-MPA-0 (63 atoms, at least 2 paths, minima and saddles relaxed again with 255 atoms): 2.8 min on 16 vCPUs (AMD EPYC).", "The learned potential PET-OMat, finite-difference Hessian to precondition DFT's steps, 2 runs (63 atoms): 48 to 53 s each on 4 vCPUs (AMD EPYC).", "r²SCAN single point, 6 runs (63 atoms, 75 k-points, spin-polarised): 3.2 to 10 min each on 16 vCPUs (AMD EPYC), summing to 43 min.", "Together these used 12 vCPU-hours."]}}